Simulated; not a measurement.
{"property": "energy of a planar fault", "host": "ZnO", "host_structure": "wurtzite", "fault": "I1 stacking fault on (0 0 0 1)", "series": ["The I1 stacking fault on (0 0 0 1) in wurtzite crystals", "Planar faults in wurtzite ZnO"], "definition": "The energy is the excess over the perfect crystal, for each unit of the fault's area.", "method": "r²SCAN, with plane waves and PAW, in a periodic cell of 38 atoms with no vacuum, and one fault in its 50 Å. The stacking defines the structure, so none was searched for. The atoms and the cell relaxed along the normal, keeping the threefold symmetry. The plane waves faded out smoothly about a cutoff of 540 eV, with Gaussian smearing of 0.01 eV, and energies are taken to zero width. It was relaxed on 8×8×1 (generalised) k-points, and its energy is on 14×14×1 (generalised). The DFT code's search for lower electronic states ran on each final structure, and included magnetic ones. HSE06, PBEsol and LDA repeated it as single points on r²SCAN's structures, at 510, 510 and 510 eV. The structures were scaled by 0.999 for PBEsol and 0.986 for LDA, which brings the pure host to that functional's own volume. HSE06 took the coarser mesh, and its energies add r²SCAN's change from that to the finer one. TASK gave band edges alone. There is no spin–orbit coupling, and no vibration or temperature. Neighbours are listed out to 2.40 Å, or to 1.22 times the nearest one's distance if that is more.", "known_errors": "Against measured intrinsic, I2 and single Shockley faults in 20 semiconductors, the median error was 10% (6 mJ/m²) in r²SCAN, 11% in HSE06, 18% in PBEsol and 29% in LDA. r²SCAN missed by a factor of 1.7 to 4.6 in ZnO, where it was low, and in GaN, InN, BeO, ZnS and ZnSe, where it was high. Other stackings' energies weren't checked. Cells half as long again moved 14 faults' energies by 1.2 mJ/m² (0.5%) on average, and at most by 9 (2.5%).", "fault_energy_mJ_per_m2": {"r2SCAN": 34.1, "HSE06": 40.9, "PBEsol": 26.7, "LDA": 25.6}, "agreement": "The methods agree on the sign. They span 15.3, or 48% of their mean size.", "band_edges": {"about": "These are one-electron levels of the repeated cell, with no exciton. Each shift is from the perfect crystal's edge, aligned by the atoms' potentials midway between faults, and a narrowing over the gap means that the bands overlap. r²SCAN looked for the edges at the crystal's valleys and along lines of the plane's zone, and the other functionals took its best k-points, which are in the cell's first two reciprocal vectors. A share is a level's within 5 Å of a fault's middle, where 21% of the atoms lie. A level that the fault binds weakly or repels depends on the faults' spacing, and on the field that their steps of potential leave between them. A shift away from the gap comes from the repetition, and a lone fault has none. Against 12 measured falls of an exciton's energy at stacking faults, HSE06's narrowing had a median error of 23% (0.03 eV). It was within 15% for six of seven faults in 4H-SiC and 78% too large for the (4,1) fault, and 31 to 52% too small in GaN, ZnO and GaAs. Other boundaries' levels weren't checked. Cells half as long again moved five narrowings by 0.02 eV (14%) on average, and more than doubled 3C-SiC's, which is polar.", "HSE06": {"perfect_gap_eV": 2.544, "narrowing_eV": 0.025, "last_filled_level": {"shift_eV": 0.013, "share_near_a_fault": 0.23, "k_in_the_plane": [0.0, 0.0]}, "first_empty_level": {"shift_eV": -0.012, "share_near_a_fault": 0.25, "k_in_the_plane": [0.0, 0.0]}}, "r2SCAN": {"perfect_gap_eV": 1.259, "narrowing_eV": 0.021, "last_filled_level": {"shift_eV": 0.011, "share_near_a_fault": 0.22, "k_in_the_plane": [0.0, 0.0]}, "first_empty_level": {"shift_eV": -0.01, "share_near_a_fault": 0.24, "k_in_the_plane": [0.0, 0.0]}}, "TASK": {"perfect_gap_eV": 2.234, "narrowing_eV": 0.03, "last_filled_level": {"shift_eV": 0.016, "share_near_a_fault": 0.23, "k_in_the_plane": [0.0, 0.0]}, "first_empty_level": {"shift_eV": -0.014, "share_near_a_fault": 0.26, "k_in_the_plane": [0.0, 0.0]}}, "agreement_on_the_narrowing": "The methods agree on the sign. They span 0.009, or 36% of their mean size."}, "rise_in_an_electron's_potential_energy_across_the_fault_towards_the_cation_face_eV": {"r2SCAN": -0.082, "HSE06": -0.093, "PBEsol": -0.071, "LDA": -0.072}, "at_the_fault_r2SCAN": {"energy_for_each_cell_of_the_plane_meV": 19.3, "area_of_that_cell_ang2": 9.07, "on_the_coarser_mesh_mJ_per_m2": 34.2, "expansion_along_the_normal_ang": 0.012, "before_relaxing_mJ_per_m2": 34.4, "layers_by_cubic_or_hexagonal_stacking": "hhhhhhhhhchhhhhhhhh", "nearest_inequivalent_atoms": [{"element": "O", "height_ang": -4.23, "stacking": "hexagonal", "neighbours_ang": "3 Zn at 1.971, 1 Zn at 1.978", "bader_charge_e": -1.29}, {"element": "Zn", "height_ang": -3.6, "stacking": "hexagonal", "neighbours_ang": "3 O at 1.971, 1 O at 1.978", "bader_charge_e": 1.29}, {"element": "O", "height_ang": -1.62, "stacking": "hexagonal", "neighbours_ang": "3 Zn at 1.971, 1 Zn at 1.978", "bader_charge_e": -1.29}, {"element": "Zn", "height_ang": -0.99, "stacking": "cubic", "neighbours_ang": "3 O at 1.971, 1 O at 1.983", "bader_charge_e": 1.29}, {"element": "O", "height_ang": 0.99, "stacking": "cubic", "neighbours_ang": "3 Zn at 1.971, 1 Zn at 1.983", "bader_charge_e": -1.29}, {"element": "Zn", "height_ang": 1.62, "stacking": "hexagonal", "neighbours_ang": "3 O at 1.971, 1 O at 1.978", "bader_charge_e": 1.28}, {"element": "O", "height_ang": 3.6, "stacking": "hexagonal", "neighbours_ang": "3 Zn at 1.971, 1 Zn at 1.978", "bader_charge_e": -1.29}, {"element": "Zn", "height_ang": 4.23, "stacking": "hexagonal", "neighbours_ang": "3 O at 1.971, 1 O at 1.978", "bader_charge_e": 1.29}]}, "perfect_crystal_r2SCAN": {"space_group": "P6_3mc (186)", "unstrained_cell_to_which_the_indices_refer": {"a_ang": 3.236, "b_ang": 3.236, "c_ang": 5.212, "alpha": 90.0, "beta": 90.0, "gamma": 120.0}, "bulk_modulus_at_fixed_shape_and_sites_GPa": 150, "unstrained_gap_eV": 1.26, "atoms": [{"element": "O", "neighbours_ang": "3 Zn at 1.971, 1 Zn at 1.979", "bader_charge_e": -1.29}, {"element": "Zn", "neighbours_ang": "3 O at 1.971, 1 O at 1.979", "bader_charge_e": 1.29}]}, "structure_r2SCAN": {"space_group": "R3m (160)", "cell_ang": [[3.236, 0.0, 0.0], [1.618, 2.802, 0.0], [-1.618, 0.934, 49.523]], "atoms_ang": ["Zn 0.000 0.000 -0.006", "O 1.618 2.802 1.972", "Zn 1.618 0.934 2.600", "O 1.618 0.934 4.578", "Zn 1.618 2.802 5.206", "O 1.618 2.802 7.185", "Zn 1.618 0.934 7.812", "O 1.618 0.934 9.791", "Zn 1.618 2.802 10.418", "O 1.618 2.802 12.397", "Zn 1.618 0.934 13.025", "O 1.618 0.934 15.003", "Zn 1.618 2.802 15.631", "O 1.618 2.802 17.609", "Zn 1.618 0.934 18.237", "O 1.618 0.934 20.215", "Zn 1.618 2.802 20.843", "O 1.618 2.802 22.821", "Zn 1.618 0.934 23.450", "O 1.618 0.934 25.434", "Zn 0.000 1.868 26.062", "O 0.000 1.868 28.041", "Zn 1.618 0.934 28.669", "O 1.618 0.934 30.647", "Zn 0.000 1.868 31.275", "O 0.000 1.868 33.253", "Zn 1.618 0.934 33.881", "O 1.618 0.934 35.859", "Zn 0.000 1.868 36.487", "O 0.000 1.868 38.465", "Zn 1.618 0.934 39.093", "O 1.618 0.934 41.071", "Zn 0.000 1.868 41.699", "O 0.000 1.868 43.677", "Zn 1.618 0.934 44.305", "O 1.618 0.934 46.283", "Zn 0.000 1.868 46.911", "O 0.000 1.868 48.889"]}, "run_times": ["r²SCAN relaxation of the perfect crystal, in the DFT code (4 atoms): 13 s on 8 vCPUs (AMD EPYC).", "r²SCAN relaxation of a fault, with single points of it and of the perfect crystal, in the DFT code (38 atoms): 110 s on 16 vCPUs (AMD EPYC).", "HSE06 single points on r²SCAN's structures, in the DFT code (40 atoms): 30 s on one H100.", "PBEsol search for the perfect crystal's volume, in the DFT code (4 atoms): 4 s on 8 vCPUs (AMD EPYC).", "PBEsol single points on r²SCAN's structures, in the DFT code (38 atoms): 112 s on 16 vCPUs (AMD EPYC).", "LDA search for the perfect crystal's volume, in the DFT code (4 atoms): 6 s on 8 vCPUs (AMD EPYC).", "LDA single points on r²SCAN's structures, in the DFT code (38 atoms): 109 s on 16 vCPUs (AMD EPYC).", "TASK single points on r²SCAN's structures, in the DFT code (38 atoms): 95 s on 16 vCPUs (AMD EPYC)."]}